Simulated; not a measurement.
{"formula": "K2Sm2NpSe6", "space_group": "C2/m", "property": "magnetic ground state among collinear orders", "method": {"name": "r²SCAN+rVV10", "program": "Our DFT code, and our DFT code for spin–orbit coupling", "known_error": "On compounds of Ce, Yb and the actinides in our tests, it told rightly whether a magnet has a net moment or is an antiferromagnet in 29 of 41, and gave moments to 30 of 43 that have no magnetic order."}, "notes": ["The moments are spins alone, and a site's is that within a sphere whose radius is about 0.4 of its atom's shortest bond.", "A label such as Se1 counts that element's sites, in the structure's order.", "The values with spin–orbit coupling rest on a further run, with no atom moved and the spins started along c. All the others leave it out. A small change in an actinide's spin doesn't show that the coupling matters little.", "Sm is calculated as trivalent, with its 4f electrons held in the core, so their moment and levels are left out. Its PAW file is pslibrary's, regenerated with an added f projector that was set by agreement with VASP.", "Sm's empty 4f level may really lie below the conduction band, and narrow the gap.", "A partly filled 5f shell has several states in r²SCAN, and a calculation can end in one that is up to 0.1 eV per atom above the lowest, with another gap and another ranking of the magnetic orders.", "The moments on neptunium are the spins alone, without the orbital moment, which opposes the spin and is usually as large or larger. The real moments on neptunium, and their order, may be quite different, or they may vanish.", "r²SCAN puts the filled 5f levels of neptunium too high and the empty ones too low, so the real gap may be much wider than r²SCAN's.", "With spin–orbit coupling a gap in r²SCAN+rVV10 is usually too narrow, so it needn't be nearer the real one than the gap without."], "caution": "Some of these results are doubtful; see the notes after them.", "values": {"magnetic_order_without_4f_moments": "antiferromagnetic", "kind_of_order_is_decided_in_this_method": true, "net_moment_without_4f_moments_μB_per_formula_unit": 0.0, "site_moments_without_4f_moments_μB": {"Np": [3.05, -3.05], "Se1": [0.03, -0.03], "Se2": [0.03, -0.03]}, "with_spin_orbit": {"sizes_of_spin_moments_without_4f_moments_μB": {"Np": 2.88}}, "without_it_on_the_same_k_points": {"sizes_of_spin_moments_without_4f_moments_μB": {"Np": 3.04}}, "list_of_orders": [{"order": "the ground state's order (spins opposed in all of the Np–Np pairs at 7.27 Å, none at 7.29 Å and none at 8.04 Å)", "energy_meV_per_magnetic_atom": -1.3}, {"order": "spins opposed in all of the Np–Np pairs at 7.27 Å, none at 7.29 Å and all at 8.04 Å", "energy_meV_per_magnetic_atom": -1.1}, {"order": "spins opposed in half of the Np–Np pairs at 7.27 Å, all at 7.29 Å and none at 8.04 Å", "energy_meV_per_magnetic_atom": -1.0}, {"order": "spins opposed in half of the Np–Np pairs at 7.27 Å, all at 7.29 Å and all at 8.04 Å", "energy_meV_per_magnetic_atom": -0.9}, {"order": "parallel spins", "energy_meV_per_magnetic_atom": 0}]}, "structure": {"cell": {"a": 7.288, "b": 12.571, "c": 8.038, "beta": 107.86}, "sites": [["K", "4g", 0, 0.1697, 0], ["Sm", "4h", 0, 0.3337, 0.5], ["Np", "2c", 0, 0, 0.5], ["Se", "4i", 0.2533, 0, 0.294], ["Se", "8j", 0.2321, 0.1624, 0.7066]], "relaxed_in": "r²SCAN+rVV10", "starting_structure": "a calculated one from the Alexandria database"}, "ground_state": {"method": "r²SCAN+rVV10", "program": "Our DFT code, and our DFT code for spin–orbit coupling", "energy_above_hull_meV_per_atom": 28}, "notes_on_the_results": {"notes": ["By their coarse meshes of k-points, the list's energies can be several meV off.", "Spins are opposed in all of the Np–Np pairs at 7.27 Å and in none at 7.29 Å. The spins form alternating (010) layers, 6.3 Å apart. With its spins parallel, the net moment is 3.00 μB per formula unit, which counts the spin outside the spheres too. The spins lie 7.3 Å or more apart and hardly couple, so they would be paramagnetic at all but the lowest temperatures.", "This is the lowest state found from six collinear starts. The list's distances and energies, per Np, are from rougher runs with fewer k-points, on the structure relaxed from parallel spins. With the full k-points, and relaxed only where that promised a gain, this state lies 0.9 meV per Np below parallel spins. Relaxing this order promised next to no gain, so its structure is the one to which the parallel start relaxed. The list leaves out further states, from −0.1 up.", "The earlier builds can't add it with PAW files that hold 4f electrons in the core. The runs started from the ground state's moments, but not from its filling of the f orbitals, and may have ended in another. The two runs' gaps are 1.33 eV with the coupling and 1.51 eV without it, and the gap that is given adds that change to the ground state's own. The run with the coupling was started afresh, and also from the state without it. The starts ended within 0.1 meV per atom of each other, and the first is given."]}}